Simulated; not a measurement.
{"formula": "Ag2HgI3Br", "space_group": "Cm", "property": "spin–orbit splittings at the band edges", "method": {"name": "r²SCAN with spin–orbit coupling", "program": "dft", "known_error": "In our tests on 11 semiconductors with no atom heavier than tellurium, r²SCAN's split-off energies were typically 5% under the measured ones (in Carrier and Wei, arXiv:cond-mat/0403409), while its gaps are usually too narrow, and its spin splittings have had only one test against measurement (Sakano et al., arXiv:1205.3005)."}, "notes": ["The bands, and so the gap, were made self-consistent with spin–orbit coupling, with no atom moved.", "The remaining notes are on the crystal's structure and ground state.", "r²SCAN+rVV10 puts Cu's and Ag's filled d levels too high, so such a compound's gap is typically 1 to 2 eV too narrow, and can close.", "With spin–orbit coupling a gap in r²SCAN+rVV10 is usually too narrow, so it needn't be nearer the real one than the gap without."], "structure": {"cell": {"a": 8.852, "b": 8.912, "c": 6.228, "beta": 91.08}, "sites": [["Ag", "4b", 0, 0.2334, 0], ["Hg", "2a", 0.2642, 0, 0.508], ["I", "2a", 0.5174, 0, 0.2446], ["I", "4b", 0.2452, 0.2746, 0.7219], ["Br", "2a", 0.9976, 0, 0.2687]], "relaxed_in": "r²SCAN+rVV10", "starting_structure": "a calculated one from the Open Quantum Materials Database"}, "values": {"r²SCAN_gap_without_the_coupling_eV": 1.43, "r²SCAN_gap_with_the_coupling_eV": 1.24, "valence_top_at": "Γ", "conduction_bottom_at": "Γ", "valence_split_off_energy_eV": 0.57, "valence_spin_splitting_meV": 0, "valence_spin_splitting_coefficient_α_eV_Å": 0.13, "conduction_spin_splitting_meV": 0, "conduction_spin_splitting_coefficient_α_eV_Å": 0.15}, "ground_state": {"method": "r²SCAN+rVV10", "program": "dft", "energy_above_hull_meV_per_atom": 23, "magnetic_order": "none"}, "notes_on_the_results": {"notes": ["Without the coupling, the valence edge at Γ has three levels within 71 meV. With it, the second pair of levels there lies 39 meV lower than the first, and the third 592 meV lower. That fits one threefold level which the crystal field has split, with a split-off energy of 570 meV, though the levels' orbitals weren't examined.", "Without the coupling, the conduction edge isn't a threefold level that lies clear of the other bands, so it gets no split-off energy.", "Spins at the valence edge: the band's two branches lie within 1 meV of each other. Near Γ they part by 2αk, with a linear coefficient α of 0.13 eV Å along [1 0 3], 0.10 along [0 1 0], and next to nothing at right angles to both. The spins mix Rashba's pattern with Dresselhaus's. Their component along any one axis makes up at most 74% of their squared length, with each direction of k weighted by its splitting squared. But the spin–orbit field that splits the branches keeps less to one axis than the spins do, since they follow it more fully along some axes than along others. The field's share, which is the largest α² over the sum of α² along α's three principal axes, is 60%, and counts as the overall share. Rashba's pattern makes up 75% of the spins' squared length, with the same weights.", "Spins at the conduction edge: the band's two branches lie within 1 meV of each other. Near Γ they part by 2αk, with a linear coefficient α of 0.15 eV Å along [0 1 0], 0.08 roughly along [0 0 1], and next to nothing at right angles to both. The spins mix Rashba's pattern with Dresselhaus's. Their component along any one axis makes up at most 79% of their squared length, with each direction of k weighted by its splitting squared. Rashba's pattern makes up 83% of the spins' squared length, with the same weights."]}, "run_times": {"this_property": ["r²SCAN single point, 2 runs (7 atoms): 13 s (36 k-points) and 27 s (144 k-points) on 4 vCPUs (Intel Xeon).", "r²SCAN single point with band energies, 2 runs (7 atoms, 36 k-points): 12 s (bands at 5 k-points) and 41 s (bands at 98 k-points) on 4 vCPUs (Intel Xeon).", "r²SCAN+SOC single point with band energies (7 atoms, 36 k-points, with a search for the band edges over many further k-points): 52 s on 16 vCPUs (Intel Xeon).", "Together these used 20 vCPU-minutes."]}}